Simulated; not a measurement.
{"title": "On amorphous ZrF₄, one Zr atom takes 1 TMEDA", "sort": "ligand addition", "process": "A model of a step in thermal atomic layer etching. Materials and reagents are varied systematically, so this pair needn't be a known or workable etch.", "surface": "amorphous ZrF₄. The reacting atom is one of the top Zr atoms, chosen for its low coordination. It starts with 6 F as neighbours, of which 1 F is terminal.", "notation": "Each energy is that of its equation's right side less the left, so it's negative where energy is released. What isn't in square brackets is a gas. TMEDA is tetramethylethylenediamine.", "series": [{"series": "On fluorides and fluorinated surfaces, a metal atom takes 1 TMEDA", "what_changes": "the surface", "here": "amorphous ZrF₄"}, {"series": "On surfaces of ZrF₄, a metal atom takes 1 TMEDA", "what_changes": "the face or the site", "here": "amorphous ZrF₄"}, {"series": "On amorphous ZrF₄, one Zr atom takes 1 of a neutral base", "what_changes": "the ligand", "here": "TMEDA"}], "method": {"slab": "The slab is the lowest of 16 melts that were quenched within about 25 ps by the learned potential PET-MAD with D3(BJ). Both its sides were relaxed in r²SCAN+rVV10 before its lowest atoms were held. For this record DFT relaxed all but the 29 held atoms of the slab's 105 (Zr₂₁F₈₄), in a periodic cell of 11.80 by 11.80 Å at 90° (1.39 nm²) that is 32.5 Å high.", "dft": "Plane-wave PAW DFT in our DFT code, with a cutoff of 570 eV (around which the plane waves fade out), the Γ point alone, Gaussian smearing of 0.02 eV and a dipole correction. Each gas is one molecule in a box, at the same cutoff. Structures were converged on r²SCAN+rVV10's own forces, to 0.03 eV/Å unless a doubt says otherwise, by our optimiser, in which a learned potential only chooses the next point. Each energy is then a single point with a search for lower electronic states, magnetic ones included. The values in HSE06-D3(BJ), rev-vdW-DF2, RPBE and ωB97M-V are such single points on r²SCAN+rVV10's structures, and not those methods' own minima or saddles. RPBE has no dispersion term, so can put a state that dispersion binds, as it does a large adsorbed molecule, far too high.", "search": "Each changed surface was searched with the potential PET-MAD-S 1.6, learned from r²SCAN without spin, with D3(BJ) added, in 144 to 480 relaxations from random starts, short hot dynamics, ligands placed anew and hops of anions. Only forms in which every ligand is whole and bonded to the reacting atom, and no other metal atom has moved by over 1.6 Å, were counted. Those counts include a deeper search, from new starts and with more moves of anions, for the surface without its Zr atom and 4 F. Molecules' shapes and spins were searched with the learned potential OrbMol-v2. DFT relaxed the lowest one or few of each, and its own lowest is given. A lower form may exist."}, "known_errors": ["This sort of step hasn't been checked against measurements on surfaces.", "Those repeats were made without any deeper search. On halides, slabs with 1.5 to 2.1 times the atoms changed 12 cases' energies by 0.076 eV on average (2.1% of their mean size), and by at most 0.22. VASP, on the same structures and where it found the same total moments, changed 26 cases' energies by 0.035 eV on average (1.3% of their mean size), and by at most 0.18. A finer k-mesh changed 24 cases' energies by 0.007 eV on average (0.2% of their mean size), and by at most 0.08.", "With two or more ligands on the atom, one search alone can miss a far lower form. ", "Molecules and crystals passed our check of the changes between like cases, against measured or tabulated enthalpies, which include the vibrations that these energies lack. r²SCAN+rVV10's mean errors, with their shares of the enthalpies' mean size, were 0.17 eV (5%) for 19 sublimations of halides, 0.10 eV (9%) for 13 gaseous dimers and adducts, 0.31 eV (33%) for 9 gas reactions that each exchange two to four F for Cl (half of it from InF₃ alone) and 0.33 eV (35%) for 4 reactions that form gaseous acetylacetonates. In the first two groups its values mostly lie above the enthalpies. On r²SCAN+rVV10's structures the four shares were 4, 8, 50 and 52% in HSE06-D3(BJ); 11, 10, 39 and 46% in rev-vdW-DF2; 43, 42, 41 and 53% in RPBE; 4, 5, 35 and 24% in ωB97M-V.", "Energies are electronic ones, extrapolated to no smearing, with no zero-point, thermal or entropy terms and no spin–orbit coupling. They hold for this slab and coverage, and the slab's size wasn't varied for this case.", "These are differences between minima. No barrier was calculated, nor any decomposition of the ligands, and each gas is the one written molecule, though some would condense or form larger ones."], "doubts": ["An amorphous surface has many unlike sites, and this is one site of one small model."], "values": [{"quantity": "energy to take up the last ligand", "definition": "[the starting surface] + TMEDA → [the surface with 1 TMEDA on its Zr atom]", "eV": {"r²SCAN+rVV10": -2.66, "HSE06-D3(BJ)": -2.34, "rev-vdW-DF2": -2.14, "RPBE": 0.02, "ωB97M-V": -2.7}, "agreement": "The 4 methods with dispersion agree on the sign, and span 0.56 eV, or 21% of r²SCAN+rVV10's value."}, {"quantity": "energy for the atom to leave with its ligands", "definition": "[the surface with 1 TMEDA on its Zr atom] → [the surface without its Zr atom and 4 F] + ZrF₄(TMEDA)", "eV": {"r²SCAN+rVV10": 3.59, "HSE06-D3(BJ)": 3.24, "rev-vdW-DF2": 2.77, "ωB97M-V": 3.6}}, {"quantity": "energy for the atom to leave as its plain halide", "definition": "[the starting surface] → [the surface without its Zr atom and 4 F] + ZrF₄", "eV": {"r²SCAN+rVV10": 2.97, "HSE06-D3(BJ)": 2.73, "rev-vdW-DF2": 2.39, "ωB97M-V": 2.97}}, {"quantity": "energy of the whole removal from this site", "definition": "[the starting surface] + TMEDA → [the surface without its Zr atom and 4 F] + ZrF₄(TMEDA)", "eV": {"r²SCAN+rVV10": 0.93, "HSE06-D3(BJ)": 0.9, "ωB97M-V": 0.9}}], "states": {"about": "All of these are r²SCAN+rVV10's, unless a key names another method. An atom's number is its place in the cell, and a bonded neighbour is any atom within about 1.3 times the sum of the covalent radii. A slab's gap and edges are those of the whole thin slab at its k-points, surface states and underside included, so they aren't the material's own. Where a molecule has no bound empty level, its LUMO is a state of its box. The dipole is the whole cell's, and is positive where its positive end is on top. Numbers differ from state to state. Positions are those of the reacting atom, its ligands and their bonded neighbours, or of the atoms around a vacancy, with the vacuum along +z.", "each": [{"state": "the starting surface", "formula": "Zr₂₁F₈₄", "bonded_neighbours_Å": {"Zr91": "F26 1.87, F61 2.02, F31 2.03, F56 2.04, F35 2.05, F71 2.12"}, "bonds_that_tie_it_to_the_surface_Å": {"Zr91": [2.02, 2.03, 2.04, 2.05, 2.12]}, "bader_charges_e": {"Zr91": 2.89}, "gap_eV": {"r²SCAN+rVV10": 5.57, "HSE06-D3(BJ)": 7.06}, "band_edges_from_the_vacuum_eV": {"r²SCAN+rVV10": {"highest_filled": -10.66, "lowest_empty": -5.09}, "HSE06-D3(BJ)": {"highest_filled": -11.84, "lowest_empty": -4.78}}, "dipole_e_Å": -0.31, "positions_Å": "F26 0.28 5.49 17.56; F31 -1.58 5.10 15.17; F35 2.39 5.20 15.39; F56 0.40 7.38 15.39; F61 0.55 3.36 15.47; F71 0.56 5.50 13.59; Zr91 0.37 5.36 15.69"}, {"state": "the surface with 1 TMEDA on its Zr atom", "formula": "Zr₂₁C₆H₁₆N₂F₈₄", "other_starts_relaxed_by_dft_lie_higher_by_eV": [0.0, 0.22, 0.37], "bonded_neighbours_Å": {"Zr91": "F26 1.92, F31 2.11, F35 2.11, F56 2.13, F71 2.14, F61 2.28, N106 2.50, N111 2.50"}, "bonds_that_tie_it_to_the_surface_Å": {"Zr91": [2.11, 2.11, 2.13, 2.14, 2.28]}, "ligands'_bonds_to_metal_atoms_Å": ["TMEDA: N106–Zr91 2.50, N111–Zr91 2.50"], "rise_from_its_starting_place_Å": 0.03, "bader_charges_e": {"Zr91": 2.81, "N106": -1.07, "N111": -1.08, "sum over the ligands": 0.3}, "gap_eV": {"r²SCAN+rVV10": 4.09, "HSE06-D3(BJ)": 5.14}, "band_edges_from_the_vacuum_eV": {"r²SCAN+rVV10": {"highest_filled": -7.34, "lowest_empty": -3.25}, "HSE06-D3(BJ)": {"highest_filled": -8.05, "lowest_empty": -2.91}}, "dipole_e_Å": 1.21, "positions_Å": "F26 0.56 3.78 16.94; F31 -1.53 5.04 15.11; F35 2.46 5.15 15.00; F56 0.42 7.37 15.45; F61 0.66 3.35 14.50; F71 0.49 5.69 13.63; Zr91 0.48 5.26 15.73; N106 1.99 6.12 17.52; C107 3.00 7.11 17.07; C108 2.74 4.99 18.13; C109 1.17 6.78 18.55; C110 -0.05 5.96 18.86; N111 -0.95 5.88 17.69; C112 -1.95 4.83 17.96; C113 -1.68 7.16 17.56; H114 3.73 6.63 16.43; H115 2.51 7.92 16.54; H116 3.52 7.52 17.94; H117 3.43 5.39 18.88; H118 2.06 4.29 18.59; H119 3.31 4.48 17.37; H120 1.77 6.94 19.45; H121 0.88 7.77 18.17; H122 0.22 4.95 19.14; H123 -0.60 6.40 19.71; H124 -2.72 4.83 17.20; H125 -2.42 5.03 18.93; H126 -1.46 3.85 17.99; H127 -1.00 7.99 17.38; H128 -2.25 7.35 18.47; H129 -2.37 7.08 16.73"}, {"state": "TMEDA", "formula": "C₆H₁₆N₂", "bader_charges_e": {"N6": -1.03}}, {"state": "the surface without its Zr atom and 4 F", "formula": "Zr₂₀F₈₀", "other_starts_relaxed_by_dft_lie_higher_by_eV": [0.04, 0.15, 0.18, 0.2], "bonded_neighbours_Å": {"F26": "Zr81 1.88", "F67": "Zr86 2.07, Zr82 2.27", "Zr81": "F26 1.88, F5 2.03, F22 2.06, F23 2.13, F55 2.13, F24 2.14, F15 2.39", "Zr82": "8 F at 1.87 to 2.27", "Zr86": "8 F at 2.04 to 2.71", "F34": "Zr90 1.88", "Zr100": "F20 1.88, F30 1.91, F47 2.07, F39 2.08, F45 2.10, F68 2.21", "Zr91": "F40 1.86, F33 2.06, F15 2.08, F19 2.12, F18 2.14, F1 2.26, F58 2.27"}, "gap_eV": {"r²SCAN+rVV10": 5.75, "HSE06-D3(BJ)": 7.24}, "dipole_e_Å": -0.05, "positions_Å": "F26 10.08 4.78 15.34; F34 16.35 15.96 15.55; F67 12.20 6.80 13.77; Zr81 9.21 3.91 13.92; Zr82 11.97 9.03 14.14; Zr86 11.76 6.28 11.81; Zr91 7.92 8.02 14.15; Zr100 13.15 12.91 14.83"}, {"state": "ZrF₄(TMEDA)", "formula": "ZrC₆H₁₆N₂F₄", "bonded_neighbours_Å": {"Zr1": "F2 1.93, F3 1.93, F4 1.96, F5 1.96, N11 2.47, N6 2.47"}, "bader_charges_e": {"Zr1": 2.75, "F2": -0.72, "F3": -0.72, "F4": -0.74, "F5": -0.74, "N6": -1.08, "N11": -1.08}, "homo_lumo_gap_eV": {"r²SCAN+rVV10": 6.24, "HSE06-D3(BJ)": 7.18}, "positions_Å": "Zr1 10.03 7.65 8.73; F2 11.87 7.08 8.95; F3 8.81 6.16 8.72; F4 9.73 8.26 10.57; F5 10.07 7.97 6.79; N6 8.05 9.10 8.50; C7 7.04 8.71 9.50; C8 7.45 8.99 7.16; C9 8.50 10.48 8.77; C10 9.81 10.79 8.07; N11 10.92 9.95 8.57; C12 12.04 9.98 7.62; C13 11.41 10.44 9.88; H14 6.72 7.68 9.30; H15 7.47 8.75 10.49; H16 6.16 9.37 9.44; H17 6.55 9.62 7.10; H18 8.16 9.29 6.40; H19 7.18 7.96 6.98; H20 7.73 11.20 8.46; H21 8.62 10.58 9.85; H22 9.72 10.61 7.00; H23 10.06 11.86 8.21; H24 12.84 9.34 7.99; H25 12.41 11.00 7.50; H26 11.70 9.60 6.66; H27 10.60 10.45 10.61; H28 11.84 11.44 9.77; H29 12.17 9.75 10.24"}, {"state": "ZrF₄", "formula": "ZrF₄", "bonded_neighbours_Å": {"Zr1": "F5 1.90, F3 1.90, F2 1.90, F4 1.90"}, "bader_charges_e": {"Zr1": 2.75, "F5": -0.69}}]}, "run_times": ["r²SCAN+rVV10 relaxation in our DFT code, with the learned potential PET-MAD choosing the steps, 15 runs (100 to 129 atoms): 66 to 453 s each on 16 vCPUs (AMD EPYC, Intel Xeon).", "r²SCAN+rVV10 single point in our DFT code, with a search for lower electronic states, 15 runs (100 to 129 atoms): 83 to 688 s each on 16 vCPUs (AMD EPYC, AMD EPYC 9755, Intel Xeon).", "search for low forms with the learned potential PET-MAD and D3(BJ), 6 runs (100 to 129 atoms): 1,645 to 4,433 s each on 16 vCPUs (AMD EPYC, Intel Xeon).", "rev-vdW-DF2 single point in our DFT code, with a search for lower electronic states, 4 runs (100 to 129 atoms): 75 to 153 s each on 16 vCPUs (AMD EPYC, Intel Xeon).", "RPBE single point in our DFT code, with a search for lower electronic states, 4 runs (100 to 129 atoms): 38 to 93 s each on 16 vCPUs (AMD EPYC, Intel Xeon).", "HSE06-D3(BJ) single point in our DFT code, with a search for lower electronic states, 3 runs (100 to 105 atoms): 17 s each on one H100.", "ωB97M-V single point in our DFT code, with a search for lower electronic states, 3 runs (100 to 105 atoms): 43 to 83 s each on one H100.", "HSE06-D3(BJ) single point in our DFT code, with a search for lower electronic states (129 atoms): 927 s on 16 vCPUs (Intel Xeon).", "ωB97M-V single point in our DFT code, with a search for lower electronic states (129 atoms): 1,728 s on 16 vCPUs (Intel Xeon).", "search for a molecule's low forms with the learned potential OrbMol-v2, 3 runs (5 to 29 atoms): 13 to 72 s each on 8 vCPUs (AMD EPYC, Intel Xeon).", "r²SCAN+rVV10 relaxation of a molecule in our DFT code, with the learned potential OrbMol-v2 choosing the steps, 3 runs (5 to 29 atoms): 17 to 54 s each on 16 vCPUs (AMD EPYC).", "r²SCAN+rVV10 single point of a molecule in our DFT code, with a search for lower electronic states, 2 runs (5 to 24 atoms): 44 to 62 s each on 8 vCPUs (AMD EPYC).", "rev-vdW-DF2 single point of a molecule in our DFT code, with a search for lower electronic states, 2 runs (5 to 24 atoms): 20 to 32 s each on 8 vCPUs (AMD EPYC).", "RPBE single point of a molecule in our DFT code, with a search for lower electronic states, 2 runs (5 to 24 atoms): 12 to 18 s each on 8 vCPUs (AMD EPYC).", "HSE06-D3(BJ) single point of a molecule in our DFT code, with a search for lower electronic states, 2 runs (5 to 24 atoms): 12 to 14 s each on one H200.", "ωB97M-V single point of a molecule in our DFT code, with a search for lower electronic states, 2 runs (5 to 24 atoms): 14 to 26 s each on one H200.", "r²SCAN+rVV10 single point of a molecule in our DFT code, with a search for lower electronic states (29 atoms): 108 s on 16 vCPUs (Intel Xeon).", "rev-vdW-DF2 single point of a molecule in our DFT code, with a search for lower electronic states (29 atoms): 64 s on 16 vCPUs (Intel Xeon).", "RPBE single point of a molecule in our DFT code, with a search for lower electronic states (29 atoms): 35 s on 16 vCPUs (AMD EPYC 9755).", "HSE06-D3(BJ) single point of a molecule in our DFT code, with a search for lower electronic states (29 atoms): 110 s on 16 vCPUs (Intel Xeon).", "ωB97M-V single point of a molecule in our DFT code, with a search for lower electronic states (29 atoms): 408 s on 16 vCPUs (Intel Xeon)."]}